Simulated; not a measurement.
{"formula": "NpHO", "space_group": "R-3m", "property": "Mössbauer parameters", "of": {"nucleus": "237Np"}, "method": {"name": "r²SCAN", "program": "dft", "known_error": "In our tests its isomer shifts missed 6 measured ones by 6 mm/s on average, of a range of 92."}, "notes": ["The parameters are for atoms at rest. They are calculated with harder PAW data than usual. Velocities are for the γ ray of 59.54 keV. The coupling is eQVzz, for the ground level's tabulated quadrupole moment Q of +3886 mb (Stone, IAEA, INDC(NDS)-0833, 2021).", "The isomer shift is against NpAl₂, from the density at the nucleus by a straight line that is fitted to the measured shifts of 6 sites. So few sites, of which only one is in a metal, make the known error itself unsure. The one of Np(VI) was missed by 16 mm/s when it was left out of the fit. We haven't compared this nucleus's calculated couplings with measured ones.", "Spin–orbit coupling is left out, which can move the gradients at and beside Np. In our tests it moved some heavy elements' by next to nothing, and Bi's in Bi₂Se₃ by over half.", "The gradients are those of the magnetic state, whose order, uneven filling of the orbitals or slight distortion can give a site a gradient or an asymmetry that the structure's symmetry forbids.", "The remaining notes are on the crystal's structure and ground state.", "A partly filled 5f shell has several states in r²SCAN, and a calculation can end in one that is up to 0.1 eV per atom above the lowest, with another gap and another ranking of the magnetic orders.", "The ground state's moments on neptunium are the spins alone, without the orbital moments that spin–orbit coupling brings. The real moments on neptunium, and their order, may be quite different, or they may vanish.", "r²SCAN puts the filled 5f levels of neptunium too high and the empty ones too low, so the real gap may be much wider than r²SCAN's.", "With spin–orbit coupling a gap in r²SCAN is usually too narrow, so it needn't be nearer the real one than the gap without.", "r²SCAN can choose the wrong magnetic order, or give one to a crystal that really has none."], "caution": "The crystal's structure or ground state is in some doubt; see the notes after the results.", "values": {"sites": {"Np": {"isomer_shift_mm_per_s": 19, "quadrupole_coupling_mm_per_s": null}}}, "structure": {"cell": {"a": 3.898, "c": 19.152}, "sites": [["Np", "6c", 0, 0, 0.2458], ["O", "6c", 0, 0, 0.1207], ["H", "6c", 0, 0, 0.3697]], "relaxed_in": "r²SCAN", "starting_structure": "a calculated one, made by putting other elements into a structure from the Materials Project or the Crystallography Open Database and relaxing it with the learned potential PET-OMat"}, "ground_state": {"method": "r²SCAN", "program": "dft", "energy_above_hull_meV_per_atom": 0, "magnetic_order": "antiferromagnetic"}, "notes_on_the_results": {"notes": ["At Np the calculation gives a quadrupole coupling eQVzz of +10.05 mm/s, from Vzz = +5.13 at 63° to its shortest bond (to O) and η = 0.05, with Vzz in 10²¹ V/m².", "No quadrupole coupling is given as a value, since the f shell may be partly filled, and this calculation can't be relied on for which of its orbitals are filled.", "No hyperfine field is given, since at Np it usually comes mostly from the 5f electrons' orbital moment, which needs spin–orbit coupling.", "The remaining notes are on the crystal's structure and ground state.", "In its magnetic order, a distortion strains the crystal by up to 0.6% and shifts atoms by up to 0.05 Å, which is averaged out in the structure that is given."]}, "run_times": {"this_property": ["r²SCAN single point with electric field gradients (12 atoms, 256 k-points, spin-polarised, 800 eV cutoff): 75 s on 16 vCPUs (Intel Xeon)."]}}